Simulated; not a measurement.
{"series": "Ions by the loss of NiPr2 from P(NiPr2)X2, in the gas", "what_changes": "the ligand X", "about": "These values are gathered from the members' own records, and the series may have further members that aren't given here. A pair of members is compared in the methods that have both. The methods disagree on it if two put it in opposite orders, each by more than any stated margin, and it's otherwise too close to tell if one is within that margin. Signs are counted likewise. A percentage is null where the mean size is within the margin. Agreement between methods doesn't show that they're right.", "quantities": [{"quantity": "the threshold at 0 K of dissociative attachment, with the electron on what is lost, in eV", "methods_and_checks": ["A threshold is the least energy that an electron has to bring for the parts at rest, with no barrier or resonance calculated, and a negative one means that the step gives out energy. Single points in PySCF, in a triple-zeta basis with diffuse functions (quadruple zeta for CCSD(T)), on ωB97X-D3(BJ) structures, with a shared spin–orbit shift and, unless the value is vertical, zero-point energy. A member may never have been made. Each ion has the lowest form that any start reached. Other isomers weren't searched for, and may lie lower. Thresholds of attachment aren't checked against measurements."], "members": [{"member": "e⁻ + PH2(NiPr2) → PH2 + NiPr2⁻ (X = H)", "ωB97M-V": 2.03, "PBE0-D3(BJ)": 1.98, "r²SCAN-D4": 1.73, "B2GP-PLYP-D3(BJ)": 1.96, "CCSD(T)": 1.9}, {"member": "e⁻ + PMe2(NiPr2) → PMe2 + NiPr2⁻ (X = Me)", "ωB97M-V": 2.24, "PBE0-D3(BJ)": 2.14, "r²SCAN-D4": 1.9, "B2GP-PLYP-D3(BJ)": 2.15}, {"member": "e⁻ + PCl2(NiPr2) → PCl2 + NiPr2⁻ (X = Cl)", "ωB97M-V": 2.4, "PBE0-D3(BJ)": 2.32, "r²SCAN-D4": 2.11, "B2GP-PLYP-D3(BJ)": 2.36}], "agreement": {"margin": 0.05, "all methods": {"on_each_member's_sign": {"agree": 3, "disagree": 0}, "on_each_pair's_order": {"agree": 3, "disagree": 0}}, "PBE0-D3(BJ) against ωB97M-V": {"on_each_member's_sign": {"agree": 3, "disagree": 0}, "on_each_pair's_order": {"agree": 3, "disagree": 0}, "mean_difference": -0.0767, "mean_absolute_difference_as_percent_of_the_mean_size": 3.4, "mean_absolute_difference_in_changes_between_members_as_percent_of_their_mean_size": 13.5}, "r²SCAN-D4 against ωB97M-V": {"on_each_member's_sign": {"agree": 3, "disagree": 0}, "on_each_pair's_order": {"agree": 3, "disagree": 0}, "mean_difference": -0.31, "mean_absolute_difference_as_percent_of_the_mean_size": 13.9, "mean_absolute_difference_in_changes_between_members_as_percent_of_their_mean_size": 13.5}, "B2GP-PLYP-D3(BJ) against ωB97M-V": {"on_each_member's_sign": {"agree": 3, "disagree": 0}, "on_each_pair's_order": {"agree": 3, "disagree": 0}, "mean_difference": -0.0667, "mean_absolute_difference_as_percent_of_the_mean_size": 3.0, "mean_absolute_difference_in_changes_between_members_as_percent_of_their_mean_size": 13.5}}}, {"quantity": "the threshold at 0 K of dissociative ionisation, in eV", "methods_and_checks": ["A threshold is the least energy that an electron has to bring for the parts at rest, with no barrier or resonance calculated, and a negative one means that the step gives out energy. Single points in PySCF, in a triple-zeta basis with diffuse functions (quadruple zeta for CCSD(T)), on ωB97X-D3(BJ) structures, with a shared spin–orbit shift and, unless the value is vertical, zero-point energy. A member may never have been made. Each ion has the lowest form that any start reached. Other isomers weren't searched for, and may lie lower. The check that follows covers only the members that are marked as within it. On 16 measured thresholds of dissociative ionisation (of halomethanes, three hydrides and three carbonyls), ωB97M-V is off by a mean of 0.25 eV (2.1%), which passes the limit of 3% that was set beforehand, as do its trends."], "members": [{"member": "e⁻ + PH2(NiPr2) → PH2⁺ + NiPr2 + 2 e⁻ (X = H)", "ωB97M-V": 12.45, "PBE0-D3(BJ)": 12.61, "r²SCAN-D4": 12.55, "B2GP-PLYP-D3(BJ)": 12.49, "CCSD(T)": 12.51}, {"member": "e⁻ + PMe2(NiPr2) → PMe2⁺ + NiPr2 + 2 e⁻ (X = Me)", "ωB97M-V": 10.74, "PBE0-D3(BJ)": 10.75, "r²SCAN-D4": 10.6, "B2GP-PLYP-D3(BJ)": 10.81}, {"member": "e⁻ + PCl2(NiPr2) → PCl2⁺ + NiPr2 + 2 e⁻ (X = Cl)", "ωB97M-V": 11.64, "PBE0-D3(BJ)": 11.65, "r²SCAN-D4": 11.45, "B2GP-PLYP-D3(BJ)": 11.7}], "agreement": {"margin": 0.05, "all methods": {"on_each_member's_sign": {"agree": 3, "disagree": 0}, "on_each_pair's_order": {"agree": 3, "disagree": 0}}, "PBE0-D3(BJ) against ωB97M-V": {"on_each_member's_sign": {"agree": 3, "disagree": 0}, "on_each_pair's_order": {"agree": 3, "disagree": 0}, "mean_difference": 0.06, "mean_absolute_difference_as_percent_of_the_mean_size": 0.5, "mean_absolute_difference_in_changes_between_members_as_percent_of_their_mean_size": 8.8}, "r²SCAN-D4 against ωB97M-V": {"on_each_member's_sign": {"agree": 3, "disagree": 0}, "on_each_pair's_order": {"agree": 3, "disagree": 0}, "mean_difference": -0.0767, "mean_absolute_difference_as_percent_of_the_mean_size": 1.2, "mean_absolute_difference_in_changes_between_members_as_percent_of_their_mean_size": 17.0}, "B2GP-PLYP-D3(BJ) against ωB97M-V": {"on_each_member's_sign": {"agree": 3, "disagree": 0}, "on_each_pair's_order": {"agree": 3, "disagree": 0}, "mean_difference": 0.0567, "mean_absolute_difference_as_percent_of_the_mean_size": 0.5, "mean_absolute_difference_in_changes_between_members_as_percent_of_their_mean_size": 1.8}}}, {"quantity": "the threshold at 0 K of dissociative attachment, with the electron on what remains, in eV", "methods_and_checks": ["A threshold is the least energy that an electron has to bring for the parts at rest, with no barrier or resonance calculated, and a negative one means that the step gives out energy. Single points in PySCF, in a triple-zeta basis with diffuse functions (quadruple zeta for CCSD(T)), on ωB97X-D3(BJ) structures, with a shared spin–orbit shift and, unless the value is vertical, zero-point energy. A member may never have been made. Each ion has the lowest form that any start reached. Other isomers weren't searched for, and may lie lower. Thresholds of attachment aren't checked against measurements."], "members": [{"member": "e⁻ + PH2(NiPr2) → PH2⁻ + NiPr2 (X = H)", "ωB97M-V": 1.54, "PBE0-D3(BJ)": 1.47, "r²SCAN-D4": 1.26, "B2GP-PLYP-D3(BJ)": 1.59, "CCSD(T)": 1.5}, {"member": "e⁻ + PMe2(NiPr2) → PMe2⁻ + NiPr2 (X = Me)", "ωB97M-V": 2.37, "PBE0-D3(BJ)": 2.3, "r²SCAN-D4": 2.1, "B2GP-PLYP-D3(BJ)": 2.38}, {"member": "e⁻ + PCl2(NiPr2) → PCl2⁻ + NiPr2 (X = Cl)", "ωB97M-V": 1.52, "PBE0-D3(BJ)": 1.47, "r²SCAN-D4": 1.34, "B2GP-PLYP-D3(BJ)": 1.57}], "agreement": {"margin": 0.05, "all methods": {"on_each_member's_sign": {"agree": 3, "disagree": 0}, "on_each_pair's_order": {"agree": 2, "disagree": 0, "too_close_to_tell": 1}}, "PBE0-D3(BJ) against ωB97M-V": {"on_each_member's_sign": {"agree": 3, "disagree": 0}, "on_each_pair's_order": {"agree": 2, "disagree": 0, "too_close_to_tell": 1}, "mean_difference": -0.0633, "mean_absolute_difference_as_percent_of_the_mean_size": 3.5, "mean_absolute_difference_in_changes_between_members_as_percent_of_their_mean_size": 2.4}, "r²SCAN-D4 against ωB97M-V": {"on_each_member's_sign": {"agree": 3, "disagree": 0}, "on_each_pair's_order": {"agree": 2, "disagree": 0, "too_close_to_tell": 1}, "mean_difference": -0.243, "mean_absolute_difference_as_percent_of_the_mean_size": 13.4, "mean_absolute_difference_in_changes_between_members_as_percent_of_their_mean_size": 11.8}, "B2GP-PLYP-D3(BJ) against ωB97M-V": {"on_each_member's_sign": {"agree": 3, "disagree": 0}, "on_each_pair's_order": {"agree": 2, "disagree": 0, "too_close_to_tell": 1}, "mean_difference": 0.0367, "mean_absolute_difference_as_percent_of_the_mean_size": 2.0, "mean_absolute_difference_in_changes_between_members_as_percent_of_their_mean_size": 4.7}}}]}